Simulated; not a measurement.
{"material": "amorphous SiO₂/largely crystalline HfO₂ with an oxide layer of 75% Ho and 25% U", "family": "dipole layers between amorphous silica and largely crystalline hafnia", "design": {"dopant": "U", "codopant": "Ho", "share": 75}, "added_cations_1e14_per_cm2": {"Ho": 5.44, "U": 1.81}, "method": "Learned potentials made this structure. NEP89 quenched the two films, and PET-MAD relaxed them, and then, with every mass set to 25 u, melted the middle of the stack at 5000 K, held it at 3200 K for 4.5 ps, cooled it to 1400 K in 9 ps and then to 100 K, and relaxed it. r²SCAN in our DFT code at 500 eV (PAW, Γ point, dipole correction) then relaxed it for up to 12 steps, towards 0.12 eV/Å. Atoms tagged 0 stayed where the potentials put them, and those tagged 2 moved as one body. The undoped stacks' and crystalline oxides' values were calculated beforehand in our DFT code, with the same PAW files. A threshold shift is the vacuum step of a blank, which is the same stack with a layer of HfO₂, less this stack's. The learned potential is poor for open 4f shells, so it melted Y in place of Ho, and only the DFT relaxation tells the two apart. There Ho is trivalent, with its 4f electrons held in the core, so their levels are left out of the gap.", "check_against_measurements": "This method missed its check: for six elements, differences between mean shifts were 0.32 V off, where 0.25 was allowed and predicting no change gives 0.44. That supports a large change's direction, and not its size. The other quantities are unchecked. No measured shift was compared for Ho. No measured shift was compared for U.", "limits": "There is no silicon channel, gate metal or fixed charge, and the layer was put at the interface by hand. The potentials have no explicit long-range electrostatics. PET-MAD's energies favour large dipoles more than r²SCAN's do, so it probably exaggerates differences between layers. The slab's free faces can set its gap. The melt's height is fixed by an assumed volume for each oxide, which the added thickness mostly repeats.", "note": "This is one small glass. Its step scatters from glass to glass by 0.6 to 1.2 V, depending on the layer, so only the mean of many is a prediction. A state's shares are as our DFT code divides it among the atoms, and another division would give other shares.", "caution": "Some of these results are doubtful; see the notes after them.", "zero_of_the_shifts": "The blank only adds HfO₂ to HfO₂, which should shift nothing, yet its vacuum step lies 0.26 ± 0.05 V from that of the stack with no layer, for an unknown cause. So the zero of these shifts is unsure by about that much, and those from the blank were mostly more negative than the measured ones. This layer's mean shift is negative from the blank and positive from the stack with no layer, so the calculation doesn't show which way it moves a threshold.", "threshold_shift_of_all_cells_V": {"mean": -0.225, "standard_error": 0.073, "cells": 126, "mean_from_the_stack_with_no_layer": 0.042}, "r2SCAN": {"vacuum_step_hafnia_less_silica_eV": -0.462, "slab_gap_eV": 1.282, "highest_filled_state_shares": {"O": 0.95, "Si": 0.04, "Hf": 0.0, "Ho": 0.0, "U": 0.0}, "lowest_empty_state_shares": {"O": 0.1, "Si": 0.0, "Hf": 0.0, "Ho": 0.0, "U": 0.9}, "threshold_shift_V": -0.272, "largest_force_left_eV_per_angstrom": 0.109, "dopants": {"Ho": {"effective_coordination_number": 5.42, "oxygen_bond_angstrom": 2.261, "share_of_its_oxygens_on_Si": 0.31, "share_of_its_oxygens_on_Hf": 0.58}, "U": {"effective_coordination_number": 4.47, "oxygen_bond_angstrom": 2.028, "share_of_its_oxygens_on_Si": 0.18, "share_of_its_oxygens_on_Hf": 0.45}}, "Si_O_Si_bridges": 44, "oxygens_on_one_Si": 8, "O_O_bonds": 0}, "structure_from_the_learned_potentials": {"cell_angstrom": [10.5, 10.5, 30.0], "elements": "O O Si O O O O O O O Si O O O Si Si O O Si Si O O Si Si O O Si O Si Si O Si Si Si Si Si O Si Si O Si O Si O O O O O Si O O O O O O Si O O O O O O O Si O O Si O O O O O O Hf Hf Hf O O O Hf O O O O O Hf O O O Hf Hf Hf O O O Hf O O O O O Hf O O O O O O O Hf O O O O Hf O Hf O O Hf Hf O O O Hf O O O O O Hf O Hf Hf Hf Hf O Hf O O O Hf O Hf O O O O O O O Ho Ho O U O U O O O O Ho O Ho Ho Ho O", "tags": "10100010110100101111011010000011100011111111101011110000100000100001011122112221211122111112122221211212212122121111121221112222222111121112222111111111111111111111111", "positions_angstrom": [[8.402, 8.726, 10.376], [10.096, 2.97, 6.419], [1.06, 9.882, 11.619], [10.276, 7.886, 8.543], [8.275, 9.634, 7.899], [0.673, 5.413, 7.661], [8.334, 4.96, 10.755], [6.567, 9.819, 5.754], [1.239, 6.338, 10.109], [1.008, 0.711, 12.56], [7.968, 6.648, 6.768], [5.233, 6.098, 13.66], [10.433, 0.871, 7.964], [6.603, 4.826, 8.76], [4.686, 6.516, 12.222], [10.237, 1.318, 6.409], [4.869, 10.465, 11.26], [10.398, 0.893, 15.066], [7.995, 1.691, 12.206], [1.881, 5.139, 11.144], [8.426, 7.992, 5.912], [3.786, 2.239, 11.574], [4.938, 1.279, 12.214], [3.906, 7.888, 8.318], [3.267, 6.154, 11.613], [9.047, 0.356, 5.785], [1.273, 0.52, 8.795], [5.052, 3.951, 6.939], [8.095, 9.594, 6.286], [8.754, 8.41, 8.851], [4.752, 0.916, 13.788], [4.04, 9.096, 11.255], [3.193, 2.652, 10.112], [2.573, 0.771, 6.255], [4.541, 2.48, 7.39], [5.128, 10.182, 6.42], [2.53, 9.254, 11.786], [1.258, 0.868, 14.182], [8.745, 8.986, 11.971], [8.049, 7.948, 12.925], [6.96, 5.428, 10.18], [4.784, 8.153, 12.334], [2.248, 3.93, 14.132], [2.776, 4.18, 10.142], [1.872, 4.543, 12.724], [2.347, 10.496, 7.691], [6.412, 1.941, 11.912], [4.578, 6.407, 8.169], [9.518, 3.786, 10.437], [0.363, 4.255, 11.04], [5.876, 6.062, 11.084], [8.873, 2.419, 11.056], [7.896, 7.128, 8.337], [5.435, 1.147, 7.101], [3.135, 2.264, 6.594], [9.962, 4.317, 7.382], [8.293, 0.069, 12.37], [4.354, 2.448, 8.996], [2.32, 7.533, 8.08], [6.473, 6.124, 6.411], [8.878, 5.3, 6.658], [1.109, 0.936, 5.574], [4.132, 8.474, 9.783], [0.96, 6.769, 8.555], [9.624, 3.639, 8.828], [4.681, 8.892, 7.305], [5.628, 5.337, 7.562], [1.929, 1.773, 9.588], [3.78, 10.468, 5.496], [10.368, 8.916, 12.102], [2.087, 2.274, 14.396], [0.831, 10.06, 10.011], [5.854, 5.663, 22.494], [7.109, 2.161, 24.075], [8.637, 3.914, 19.258], [6.062, 2.131, 20.316], [8.577, 5.665, 22.68], [5.855, 2.161, 22.493], [5.817, 0.412, 24.45], [4.614, 5.531, 15.546], [5.815, 7.418, 24.45], [1.874, 7.523, 20.097], [6.584, 5.474, 15.819], [8.854, 0.182, 17.095], [0.562, 3.913, 24.442], [9.694, 7.413, 22.968], [1.657, 10.166, 17.658], [10.002, 5.597, 18.896], [4.272, 9.189, 18.906], [3.447, 0.58, 18.745], [8.702, 0.571, 19.078], [7.111, 9.16, 24.075], [7.163, 3.841, 20.686], [3.33, 2.164, 22.69], [5.858, 9.158, 22.492], [9.692, 3.913, 22.967], [0.563, 0.412, 24.442], [5.047, 7.394, 20.916], [8.579, 9.162, 22.682], [4.644, 3.888, 20.758], [4.078, 0.389, 16.721], [4.441, 7.416, 22.98], [4.751, 2.182, 18.755], [8.259, 7.411, 24.498], [3.004, 3.913, 24.502], [1.987, 5.389, 18.42], [5.816, 3.915, 24.45], [2.001, 3.955, 20.551], [8.256, 3.913, 24.494], [1.854, 9.162, 24.075], [4.061, 7.356, 16.112], [0.562, 7.413, 24.442], [4.099, 4.079, 16.901], [1.944, 0.276, 20.25], [5.883, 5.556, 20.38], [7.492, 2.236, 18.789], [0.94, 2.163, 20.319], [0.605, 5.657, 22.486], [8.955, 4.028, 17.08], [1.855, 5.661, 24.074], [7.111, 5.663, 24.075], [9.855, 7.41, 20.82], [4.61, 0.506, 20.776], [9.956, 3.942, 20.851], [9.692, 0.414, 22.969], [3.327, 9.166, 22.689], [3.003, 0.414, 24.504], [3.328, 5.665, 22.688], [0.602, 2.161, 22.488], [8.258, 0.412, 24.497], [4.443, 0.414, 22.981], [9.923, 0.389, 20.84], [8.738, 7.375, 18.91], [0.715, 9.162, 20.418], [5.729, 9.239, 20.328], [4.444, 3.915, 22.978], [4.582, 5.723, 18.888], [3.444, 3.944, 18.922], [8.298, 2.278, 13.692], [0.604, 9.158, 22.487], [8.575, 2.162, 22.681], [1.856, 2.162, 24.074], [3.002, 7.413, 24.503], [0.902, 5.657, 20.318], [1.536, 4.717, 15.329], [7.204, 8.567, 19.192], [2.042, 10.073, 14.805], [3.881, 3.995, 14.344], [8.991, 7.181, 16.953], [9.955, 9.164, 18.828], [7.49, 5.776, 19.195], [8.103, 0.342, 15.089], [4.345, 9.418, 15.138], [6.712, 2.444, 15.798], [7.952, 3.868, 15.332], [1.265, 7.666, 16.842], [0.316, 9.469, 16.499], [9.542, 8.936, 15.133], [9.013, 5.292, 14.705], [2.22, 2.273, 18.667], [6.568, 9.268, 15.208], [3.187, 7.336, 18.245], [7.126, 0.354, 20.392], [0.27, 5.63, 16.774], [7.75, 7.414, 15.01], [4.383, 2.248, 15.72], [9.97, 2.191, 18.99]]}, "structure_after_r2SCAN": {"cell_angstrom": [10.5, 10.5, 30.0], "elements": "O O Si O O O O O O O Si O O O Si Si O O Si Si O O Si Si O O Si O Si Si O Si Si Si Si Si O Si Si O Si O Si O O O O O Si O O O O O O Si O O O O O O O Si O O Si O O O O O O Hf Hf Hf O O O Hf O O O O O Hf O O O Hf Hf Hf O O O Hf O O O O O Hf O O O O O O O Hf O O O O Hf O Hf O O Hf Hf O O O Hf O O O O O Hf O Hf Hf Hf Hf O Hf O O O Hf O Hf O O O O O O O Ho Ho O U O U O O O O Ho O Ho Ho Ho O", "tags": "10100010110100101111011010000011100011111111101011110000100000100001011122112221211122111112122221211212212122121111121221112222222111121112222111111111111111111111111", "positions_angstrom": [[8.388, 8.733, 10.359], [10.096, 2.97, 6.419], [1.053, 9.908, 11.584], [10.276, 7.886, 8.543], [8.275, 9.634, 7.899], [0.673, 5.413, 7.661], [8.32, 4.932, 10.761], [6.567, 9.819, 5.754], [1.171, 6.336, 10.1], [0.987, 0.767, 12.473], [7.968, 6.648, 6.768], [5.12, 5.983, 13.43], [10.433, 0.871, 7.964], [6.603, 4.826, 8.76], [4.667, 6.568, 12.041], [10.237, 1.318, 6.409], [4.872, 10.512, 11.178], [10.398, 0.977, 14.965], [8.025, 1.67, 12.065], [1.901, 5.142, 11.056], [8.426, 7.992, 5.912], [3.803, 2.288, 11.547], [4.978, 1.321, 12.138], [3.906, 7.888, 8.318], [3.269, 6.228, 11.388], [9.047, 0.356, 5.785], [1.273, 0.52, 8.795], [5.052, 3.951, 6.939], [8.095, 9.594, 6.286], [8.754, 8.41, 8.851], [4.858, 0.894, 13.696], [4.035, 9.155, 11.218], [3.182, 2.664, 10.085], [2.573, 0.771, 6.255], [4.541, 2.48, 7.39], [5.128, 10.182, 6.42], [2.537, 9.317, 11.765], [1.256, 0.948, 14.092], [8.762, 8.97, 11.935], [8.048, 7.902, 12.838], [7.004, 5.491, 10.132], [4.751, 8.198, 12.316], [2.575, 3.871, 13.953], [2.721, 4.18, 10.001], [2.103, 4.471, 12.575], [2.347, 10.496, 7.691], [6.452, 1.956, 11.792], [4.578, 6.407, 8.169], [9.533, 3.789, 10.429], [0.346, 4.283, 11.096], [5.927, 6.245, 10.95], [8.922, 2.362, 10.925], [7.896, 7.128, 8.337], [5.435, 1.147, 7.101], [3.135, 2.264, 6.594], [9.962, 4.317, 7.382], [8.296, 0.053, 12.315], [4.354, 2.448, 8.996], [2.32, 7.533, 8.08], [6.473, 6.124, 6.411], [8.878, 5.3, 6.658], [1.109, 0.936, 5.574], [4.133, 8.501, 9.768], [0.96, 6.769, 8.555], [9.624, 3.639, 8.828], [4.681, 8.892, 7.305], [5.628, 5.337, 7.562], [1.93, 1.748, 9.611], [3.78, 10.468, 5.496], [10.38, 8.919, 12.07], [2.04, 2.36, 14.329], [0.818, 10.034, 9.978], [6.007, 5.645, 22.144], [7.262, 2.143, 23.725], [8.788, 3.891, 18.939], [6.199, 2.121, 19.965], [8.73, 5.647, 22.33], [6.008, 2.144, 22.143], [5.97, 0.394, 24.1], [4.558, 5.481, 15.295], [5.968, 7.4, 24.099], [2.009, 7.505, 19.76], [6.662, 5.417, 15.452], [8.941, 0.084, 16.856], [0.715, 3.896, 24.091], [9.846, 7.395, 22.618], [1.784, 9.96, 17.555], [10.158, 5.572, 18.54], [4.41, 9.14, 18.618], [3.571, 0.523, 18.493], [8.831, 0.553, 18.807], [7.264, 9.142, 23.725], [7.311, 3.833, 20.345], [3.482, 2.146, 22.339], [6.01, 9.14, 22.141], [9.844, 3.895, 22.617], [0.716, 0.395, 24.092], [5.196, 7.368, 20.572], [8.732, 9.144, 22.331], [4.798, 3.857, 20.388], [4.158, 0.291, 16.477], [4.594, 7.398, 22.629], [4.905, 2.125, 18.355], [8.411, 7.393, 24.148], [3.156, 3.895, 24.151], [2.122, 5.374, 18.064], [5.968, 3.898, 24.1], [2.144, 3.957, 20.222], [8.409, 3.895, 24.143], [2.007, 9.144, 23.725], [4.207, 7.363, 15.868], [0.714, 7.395, 24.092], [4.291, 4.029, 16.674], [2.1, 0.297, 20.024], [6.022, 5.546, 20.027], [7.64, 2.222, 18.467], [1.076, 2.165, 19.998], [0.758, 5.639, 22.135], [9.209, 3.987, 16.744], [2.008, 5.643, 23.724], [7.263, 5.645, 23.724], [10.002, 7.372, 20.472], [4.754, 0.5, 20.415], [10.11, 3.93, 20.502], [9.845, 0.396, 22.619], [3.48, 9.148, 22.339], [3.155, 0.396, 24.154], [3.48, 5.647, 22.338], [0.754, 2.143, 22.137], [8.411, 0.394, 24.146], [4.596, 0.396, 22.63], [10.073, 0.362, 20.497], [8.893, 7.333, 18.639], [0.902, 9.175, 20.07], [5.878, 9.205, 20.004], [4.596, 3.898, 22.628], [4.684, 5.735, 18.572], [3.577, 3.924, 18.621], [8.389, 2.32, 13.504], [0.757, 9.14, 22.137], [8.728, 2.144, 22.331], [2.009, 2.145, 23.723], [3.154, 7.395, 24.152], [1.041, 5.65, 19.99], [2.238, 4.993, 15.103], [7.351, 8.517, 18.888], [2.021, 10.124, 14.689], [4.196, 3.681, 14.129], [9.232, 7.208, 16.671], [10.074, 9.126, 18.53], [7.623, 5.738, 18.81], [8.2, 0.359, 14.897], [4.466, 9.386, 14.908], [6.981, 2.416, 15.656], [8.101, 3.909, 15.083], [1.408, 7.621, 16.466], [0.39, 9.399, 16.3], [9.605, 8.984, 14.872], [9.219, 5.297, 14.486], [2.365, 2.238, 18.361], [6.657, 9.278, 15.062], [3.32, 7.35, 17.942], [7.254, 0.338, 20.074], [0.519, 5.617, 16.464], [7.843, 7.468, 14.92], [4.74, 2.176, 15.707], [10.113, 2.162, 18.659]]}, "notes_on_the_results": {"known_limit": "Where our DFT code holds a lanthanide's 4f shell in the core, it uses pslibrary's PAW files with an added f projector. That projector was set by agreement with VASP, so a repeat in VASP isn't wholly independent. "}, "run_times": ["melt and quench of 2 cells with the learned potential PET-MAD, 64 runs (167 atoms): 2,405 to 5,706 s each on 4 vCPUs (AMD EPYC, Intel Xeon).", "r²SCAN relaxation in our DFT code, 128 runs (167 atoms): 357 to 2,439 s each on 16 vCPUs (AMD EPYC, Intel Xeon).", "HSE06 single point in our DFT code, 4 runs (167 atoms): 671 to 1,507 s each on 16 vCPUs (AMD EPYC, Intel Xeon)."]}